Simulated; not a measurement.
{"formula": "CsLiBaBr4", "space_group": "P2_1/m", "property": "spin–orbit splittings at the band edges", "method": {"name": "r²SCAN with spin–orbit coupling", "program": "dft", "known_error": "In our tests on 11 semiconductors with no atom heavier than tellurium, r²SCAN's split-off energies were typically 5% under the measured ones (in Carrier and Wei, arXiv:cond-mat/0403409), while its gaps are usually too narrow, and its spin splittings have had only one test against measurement (Sakano et al., arXiv:1205.3005)."}, "notes": ["The bands, and so the gap, were made self-consistent with spin–orbit coupling, with no atom moved.", "The crystal has an inversion, which with time reversal keeps every level twofold, so no band's spins are split.", "Coordinates of k are in the reciprocal axes of the conventional cell.", "The remaining notes are on the crystal's structure and ground state.", "The gap of a halide in r²SCAN+rVV10 is typically 25 to 35% too narrow, by our tests."], "structure": {"cell": {"a": 7.055, "b": 7.375, "c": 9.931, "beta": 110.94}, "sites": [["Cs", "2e", 0.2262, 0.25, 0.4307], ["Li", "2e", 0.6994, 0.25, 0.8008], ["Ba", "2e", 0.2747, 0.25, 0.9508], ["Br", "2e", 0.8976, 0.25, 0.6446], ["Br", "2e", 0.898, 0.25, 0.0634], ["Br", "4f", 0.467, 0.5078, 0.7663]], "relaxed_in": "r²SCAN+rVV10", "starting_structure": "a calculated one from the Alexandria database"}, "values": {"r²SCAN_gap_without_the_coupling_eV": 4.88, "r²SCAN_gap_with_the_coupling_eV": 4.81, "valence_top_at": "Γ", "conduction_bottom_at": "zone-boundary point k = (0.5, 0, 0)", "valence_spin_splitting_meV": 0, "valence_spin_splitting_coefficient_α_eV_Å": 0, "conduction_spin_splitting_meV": 0, "conduction_spin_splitting_coefficient_α_eV_Å": 0}, "ground_state": {"method": "r²SCAN+rVV10", "program": "dft", "energy_above_hull_meV_per_atom": 24, "magnetic_order": "none"}, "notes_on_the_results": {"notes": ["Without the coupling, neither edge is a threefold level that lies clear of the other bands, so no split-off energy is given."]}, "run_times": {"this_property": ["r²SCAN single point (14 atoms, 24 k-points): 33 s on 4 vCPUs (Intel Xeon).", "r²SCAN single point (14 atoms, 90 k-points): 5 s on 16 vCPUs (AMD EPYC).", "r²SCAN single point with band energies, 2 runs (14 atoms, 24 k-points): 9 s (bands at 73 k-points) and 13 s (bands at 29 k-points) on 16 vCPUs.", "r²SCAN single point with band energies (14 atoms, 24 k-points, bands at 9 k-points): 21 s on 4 vCPUs (Intel Xeon).", "r²SCAN+SOC single point with band energies (14 atoms, 24 k-points, with a search for the band edges over many further k-points): 14 s on 16 vCPUs (AMD EPYC).", "Together these used 15 vCPU-minutes."]}}